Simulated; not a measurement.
{"molecule": "Fe(CO)3(thf)", "what": "How tricarbonyl(tetrahydrofuran)iron ionises, takes up an electron and breaks into ions, in the gas", "formula": "C7H8FeO4", "ligands": {"CO": "carbonyl", "thf": "tetrahydrofuran"}, "about": "Each species is calculated as one molecule in vacuum, in its lowest form found. Molecules are chosen to fill series, and some have never been made.", "series": ["The ions of M(CO)3(thf), in the gas", "The ions of Fe(CO)3L (L neutral), in the gas", "Ions by the loss of CO from M(CO)3(thf), in the gas", "Ions by the loss of CO from Fe(CO)3L (L neutral), in the gas", "Ions by the loss of thf from M(CO)3(thf), in the gas", "Ions by the loss of L from Fe(CO)3L (L neutral), in the gas"], "method": {"program": "PySCF 2.15.1, with density fitting. Our own code converges most of its orbitals, by direct minimisation, moves the atoms, and does some of its sums in a faster order.", "structures": "Relaxed in ωB97X-D3(BJ) and def2-TZVP (def2-SVP on C and H past 12 atoms), with core potentials beyond Kr, and with diffuse s and p functions for an anion. Differences of its forces gave the harmonic vibrations. Hirshfeld's charges and spins rest on spherical, spin-restricted Hartree–Fock atoms in their ground configurations, with fractional fillings.", "search": "A neutral's shapes, conformers and spins were searched with the learned potential OrbMol-v2, and then with DFT. Each ion was relaxed in its likely spins, first in def2-SVP, from the neutral's structure, from forms that the potential proposed and, with up to 8 atoms, from stretched and bent ones. It's the lowest form that any start reached, even if its bonds changed. Other isomers weren't searched for, and may lie lower. A second search for Fe(CO)2(thf)⁻ started with a neutral ligand pulled off.", "energies": "Differences of single points on those structures, with all electrons and scalar relativity (X2C), in x2c-TZVPPall with diffuse s, p and d functions (on H, x2c-TZVPall with a diffuse s). Each electronic state is the lowest found in ωB97X-D3(BJ), and the other methods start from it. Open shells are unrestricted, and so is a singlet where that was found to lower it. The main method is ωB97M-V, whose VV10 term is added after convergence, and B2GP-PLYP is a double hybrid. Each species has the spin that is lowest in ωB97M-V, unless all three other functionals put another lower. PBE0, and r²SCAN more so, tend to spread a hole or an extra electron too widely, which makes such ions too stable. An anion counts only if it holds its electron, in ωB97M-V and at its own structure, since the energy of one that doesn't depends on the basis.", "shared_terms": "Every method's value includes the same spin–orbit shift, from two-component X2C with Boettger's screening, in a split-valence basis, with 30% exact and 70% non-collinear Slater exchange, whose spin part is scaled where a transition metal's spin would otherwise change. In tests that scaling itself lowered a state by up to 0.14 eV (2% of an ionisation energy), and which states had it isn't recorded. The shift can also miss much of a degenerate level's lowering, which matters most in small radicals of heavy metals. Adiabatic values and thresholds are for 0 K, with the same unscaled zero-point energies. Vertical ones have none. An affinity is positive where the anion lies below the neutral.", "neutrals_whose_search_was_refined_in_PBE0-D3(BJ)_in_dft": ["Fe(CO)3(thf)", "CO", "Fe(CO)3", "THF"]}, "checks_against_measurements": ["On 24 measured vertical ionisation energies of transition metals' compounds (d⁰ and d¹⁰ halides and oxides, metallocenes and two carbonyls), ωB97M-V is off by a mean of 0.22 eV (2.3%), which passes the limit of 5% that was set beforehand, as do its trends. It had no case like this one, so this counts as unchecked.", "On 23 measured adiabatic ionisation energies of transition metals' compounds (small oxides, carbonyls, Cp compounds and three monofluorides), ωB97M-V is off by a mean of 0.22 eV (2.9%), which passes the limit of 5% that was set beforehand, as do its trends. It had no case like this one, so this counts as unchecked.", "On 36 measured adiabatic electron affinities of transition metals' compounds (mostly oxides and carbonyls, with only two halides), ωB97M-V is off by a mean of 0.20 eV (9.8%), which passes the limit of 12% that was set beforehand, as do its trends. It had no case like this one, so this counts as unchecked.", "On 14 measured vertical detachment energies (two thirds of them of metal halides' closed-shell anions), ωB97M-V is off by a mean of 0.13 eV (2.7%), but that is too few to judge. It gave no value for 1 more. Its mean signed error is -2.0%, and its largest is 0.22 eV. Its differences between related molecules are 17% off, and 5 of the 5 that are clearly not zero have the right sign. The other methods' mean errors are PBE0-D3(BJ) 11.1% on 14, r²SCAN-D4 15.0% on 14, B2GP-PLYP-D3(BJ) 5.4% on 14, CCSD(T) 1.2% on 14.", "On 16 measured thresholds of dissociative ionisation (of halomethanes, three hydrides and three carbonyls), ωB97M-V is off by a mean of 0.25 eV (2.1%), which passes the limit of 3% that was set beforehand, as do its trends. It had no case like this one, so this counts as unchecked.", "Vertical affinities and the other thresholds have no check of their own."], "check_of_the_search": "120 of these molecules, of up to 25 atoms, were drawn at random and calculated again from other starts, with twice the search. Of 63 main-group ones, 59 kept their ionisation energies and adiabatic affinity within 0.05 eV (about 0.5% of an ionisation energy), and in 1 a value changed by over 0.2 eV or only one search found the ion. Of 57 with a transition metal, 54 kept their ionisation energies and adiabatic affinity within 0.05 eV (about 0.5% of an ionisation energy), and in none a value changed by over 0.2 eV or only one search found the ion.", "check_in_a_second_code": "Psi4 1.11 repeated ωB97M-V's single points for 56 small molecules drawn at random, from its own first guess and with no search for the electronic state. Of 99 adiabatic ionisation energies and affinities, 88 agree within 0.02 eV (about 0.2% of an ionisation energy, or 1% of an affinity), and 9 differ by over 0.1 eV. In 8 of those Psi4's total energies are the higher, as they would be if it stopped in a higher state. The median difference is 0.3 meV. ", "doubts": ["Some of these results are doubtful; see the notes after them."], "ionisation": {"vertical_ionisation_energy": {"eV": {"ωB97M-V": 6.69, "PBE0-D3(BJ)": 6.9, "r²SCAN-D4": 7.34, "B2GP-PLYP-D3(BJ)": 6.61}, "agreement": "They agree on its sign, and span 0.73 eV (11% of ωB97M-V's).", "of_which_eV": {"spin–orbit": 0.0}}, "adiabatic_ionisation_energy": {"eV": {"ωB97M-V": 5.82, "PBE0-D3(BJ)": 6.22, "r²SCAN-D4": 6.88, "B2GP-PLYP-D3(BJ)": 5.97}, "agreement": "They agree on its sign, and span 1.06 eV (18% of ωB97M-V's).", "of_which_eV": {"zero-point": -0.04, "spin–orbit": 0.0}}, "the_ion's_relaxation_from_the_neutral's_structure_in_ωB97M-V_eV": -0.83, "the_orbital_that_is_emptied_in_ωB97M-V": {"percent_on": {"Fe 3d": 57, "C 2p": 21, "O 2p": 17}, "rms_radius_Å": 1.6, "without_that_electron_it_is_a": "quartet"}}, "attachment": {"vertical_electron_affinity": {"eV": {"ωB97M-V": 0.1, "PBE0-D3(BJ)": 0.21, "r²SCAN-D4": 0.47, "B2GP-PLYP-D3(BJ)": -0.16}, "agreement": "They disagree on its sign, and span 0.63 eV (630% of ωB97M-V's).", "of_which_eV": {"spin–orbit": 0.0}}, "adiabatic_electron_affinity": {"eV": {"ωB97M-V": 0.6, "PBE0-D3(BJ)": 0.77, "r²SCAN-D4": 1.15, "B2GP-PLYP-D3(BJ)": 0.43}, "agreement": "They agree on its sign, and span 0.72 eV (120% of ωB97M-V's).", "of_which_eV": {"zero-point": 0.01, "spin–orbit": 0.0}}, "anion's_vertical_detachment_energy": {"eV": {"ωB97M-V": 1.2, "PBE0-D3(BJ)": 1.32, "r²SCAN-D4": 1.56, "B2GP-PLYP-D3(BJ)": 0.87}, "agreement": "They agree on its sign, and span 0.69 eV (58% of ωB97M-V's).", "of_which_eV": {"spin–orbit": 0.0}}, "the_ion's_relaxation_from_the_neutral's_structure_in_ωB97M-V_eV": -0.49, "the_extra_electron's_orbital_in_the_relaxed_anion_in_ωB97M-V": {"percent_on": {"Fe 3d": 58, "C 2p": 22, "O 2p": 11, "beyond the free atoms' filled and partly filled shells": 5}, "rms_radius_Å": 1.6, "without_that_electron_it_is_a": "triplet"}}, "breaking": {"a_threshold_is": "The least energy that an electron has to bring, for two parts at rest in their lowest forms. An ion can appear later than that, since no barrier or rate of breaking is calculated, and attachment happens only at the molecule's resonances, which aren't calculated either. A negative threshold means that the step gives out energy. To break a bond into neutrals or an ion pair, an electron usually has to excite the molecule first, which can take several eV more than the energy given. Only the breaks that are listed were calculated, and another, such as one within a ligand or the loss of H2 or HX, may need less.", "breaks": [{"parts": [{"species": "Fe(CO)2(thf)", "name": "dicarbonyl(tetrahydrofuran)iron", "spins": {"Fe(CO)2(thf)": "triplet", "Fe(CO)2(thf)⁺": "quartet", "Fe(CO)2(thf)⁻": "doublet"}, "in_ωB97M-V_eV": {"adiabatic ionisation energy": 5.44, "adiabatic electron affinity": 0.17}}, {"species": "CO", "name": "carbon monoxide", "spins": {"CO": "singlet", "CO⁺": "doublet"}, "in_ωB97M-V_eV": {"adiabatic ionisation energy": 14.21}, "notes": ["No form of CO⁻ was found that holds its electron and lies less than 1 eV above CO, in ωB97X-D3(BJ) and without zero-point energy."]}], "thresholds": [{"bond dissociation energy at 0 K": "Fe(CO)3(thf) → Fe(CO)2(thf) + CO", "eV": {"ωB97M-V": 1.29, "PBE0-D3(BJ)": 1.5, "r²SCAN-D4": 1.76, "B2GP-PLYP-D3(BJ)": 1.83}, "agreement": "They agree on its sign, and span 0.54 eV (42% of ωB97M-V's).", "of_which_eV": {"zero-point": -0.1, "spin–orbit": 0.0}}, {"dissociative ionisation": "e⁻ + Fe(CO)3(thf) → Fe(CO)2(thf)⁺ + CO + 2 e⁻", "eV": {"ωB97M-V": 6.74, "PBE0-D3(BJ)": 7.26, "r²SCAN-D4": 8.11, "B2GP-PLYP-D3(BJ)": 7.12}, "agreement": "They agree on its sign, and span 1.37 eV (20% of ωB97M-V's).", "of_which_eV": {"zero-point": -0.1, "spin–orbit": 0.0}, "dissociation_energy_of_Fe(CO)3(thf)⁺_into_these_in_ωB97M-V_eV": 0.92}, {"dissociative ionisation": "e⁻ + Fe(CO)3(thf) → Fe(CO)2(thf) + CO⁺ + 2 e⁻", "eV": {"ωB97M-V": 15.51, "PBE0-D3(BJ)": 15.48, "r²SCAN-D4": 15.59, "B2GP-PLYP-D3(BJ)": 15.86}, "agreement": "They agree on its sign, and span 0.38 eV (2% of ωB97M-V's).", "of_which_eV": {"zero-point": -0.09, "spin–orbit": 0.0}, "dissociation_energy_of_Fe(CO)3(thf)⁺_into_these_in_ωB97M-V_eV": 9.69}, {"dissociative attachment": "e⁻ + Fe(CO)3(thf) → Fe(CO)2(thf)⁻ + CO", "eV": {"ωB97M-V": 1.12, "PBE0-D3(BJ)": 1.33, "r²SCAN-D4": 1.75, "B2GP-PLYP-D3(BJ)": 1.9}, "agreement": "They agree on its sign, and span 0.78 eV (70% of ωB97M-V's).", "of_which_eV": {"zero-point": -0.13, "spin–orbit": 0.0}, "dissociation_energy_of_Fe(CO)3(thf)⁻_into_these_in_ωB97M-V_eV": 1.72}, {"ion pair": "e⁻ + Fe(CO)3(thf) → Fe(CO)2(thf)⁻ + CO⁺ + e⁻", "eV": {"ωB97M-V": 15.34, "PBE0-D3(BJ)": 15.3, "r²SCAN-D4": 15.59, "B2GP-PLYP-D3(BJ)": 15.93}, "agreement": "They agree on its sign, and span 0.63 eV (4% of ωB97M-V's).", "of_which_eV": {"zero-point": -0.13, "spin–orbit": 0.0}}]}, {"parts": [{"species": "Fe(CO)3", "name": "tricarbonyliron", "spins": {"Fe(CO)3": "triplet", "Fe(CO)3⁺": "quartet", "Fe(CO)3⁻": "doublet"}, "in_ωB97M-V_eV": {"adiabatic ionisation energy": 6.62, "adiabatic electron affinity": 1.36}}, {"species": "THF", "name": "tetrahydrofuran", "spins": {"THF": "singlet", "THF⁺": "doublet"}, "in_ωB97M-V_eV": {"adiabatic ionisation energy": 9.22}, "notes": ["No form of THF⁻ was found that holds its electron and lies less than 1 eV above THF, in ωB97X-D3(BJ) and without zero-point energy."]}], "thresholds": [{"bond dissociation energy at 0 K": "Fe(CO)3(thf) → Fe(CO)3 + THF", "eV": {"ωB97M-V": 1.01, "PBE0-D3(BJ)": 1.01, "r²SCAN-D4": 1.14, "B2GP-PLYP-D3(BJ)": 0.63}, "agreement": "They agree on its sign, and span 0.51 eV (50% of ωB97M-V's).", "of_which_eV": {"zero-point": -0.06, "spin–orbit": 0.0}}, {"dissociative ionisation": "e⁻ + Fe(CO)3(thf) → Fe(CO)3⁺ + THF + 2 e⁻", "eV": {"ωB97M-V": 7.63, "PBE0-D3(BJ)": 8.06, "r²SCAN-D4": 8.97, "B2GP-PLYP-D3(BJ)": 7.94}, "agreement": "They agree on its sign, and span 1.34 eV (18% of ωB97M-V's).", "of_which_eV": {"zero-point": -0.09, "spin–orbit": 0.0}, "dissociation_energy_of_Fe(CO)3(thf)⁺_into_these_in_ωB97M-V_eV": 1.82}, {"dissociative ionisation": "e⁻ + Fe(CO)3(thf) → Fe(CO)3 + THF⁺ + 2 e⁻", "eV": {"ωB97M-V": 10.23, "PBE0-D3(BJ)": 10.06, "r²SCAN-D4": 10.05, "B2GP-PLYP-D3(BJ)": 9.96}, "agreement": "They agree on its sign, and span 0.27 eV (3% of ωB97M-V's).", "of_which_eV": {"zero-point": -0.15, "spin–orbit": 0.0}, "dissociation_energy_of_Fe(CO)3(thf)⁺_into_these_in_ωB97M-V_eV": 4.41}, {"dissociative attachment": "e⁻ + Fe(CO)3(thf) → Fe(CO)3⁻ + THF", "eV": {"ωB97M-V": -0.35, "PBE0-D3(BJ)": -0.57, "r²SCAN-D4": -0.78, "B2GP-PLYP-D3(BJ)": -0.85}, "agreement": "They agree on its sign, and span 0.50 eV (143% of ωB97M-V's).", "of_which_eV": {"zero-point": -0.06, "spin–orbit": 0.0}, "dissociation_energy_of_Fe(CO)3(thf)⁻_into_these_in_ωB97M-V_eV": 0.25}, {"ion pair": "e⁻ + Fe(CO)3(thf) → Fe(CO)3⁻ + THF⁺ + e⁻", "eV": {"ωB97M-V": 8.88, "PBE0-D3(BJ)": 8.49, "r²SCAN-D4": 8.14, "B2GP-PLYP-D3(BJ)": 8.47}, "agreement": "They agree on its sign, and span 0.74 eV (8% of ωB97M-V's).", "of_which_eV": {"zero-point": -0.15, "spin–orbit": 0.0}}]}], "notes": ["In ωB97M-V the lowest dissociative ionisation here is e⁻ + Fe(CO)3(thf) → Fe(CO)2(thf)⁺ + CO + 2 e⁻, at 6.74 eV. It's the lowest in the other methods too.", "In ωB97M-V the lowest dissociative attachment here is e⁻ + Fe(CO)3(thf) → Fe(CO)3⁻ + THF, at -0.35 eV. It's the lowest in the other methods too."]}, "structures": [{"species": "Fe(CO)3(thf)", "spin": "triplet", "⟨S²⟩_in_ωB97M-V": 2.12, "spins_relaxed": ["singlet", "triplet"], "in_ωB97X-D3(BJ)": {"parts": [{"part": "Fe", "count": 1, "Hirshfeld_charge_e": 0.0, "Hirshfeld_spin": 2.0}, {"part": "CO", "count": 3, "distances_Å": {"Fe–C": 1.838}, "Hirshfeld_charge_e": -0.1, "Hirshfeld_spin": -0.03}, {"part": "thf", "count": 1, "distances_Å": {"Fe–O": 2.064}, "Hirshfeld_charge_e": 0.26, "Hirshfeld_spin": 0.07}], "angles_degrees": {"C–Fe–C": [99], "C–Fe–O": [117, 118, 122]}, "zero_point_energy_eV": 3.904, "atoms_Å": "Fe 0.000 0.000 0.000; C 0.191 -1.384 -1.195; O 0.305 -2.215 -1.978; C -1.553 0.725 -0.667; O -2.508 1.168 -1.124; C 1.207 1.176 -0.739; O 1.942 1.898 -1.245; C 0.867 -1.376 4.013; C -0.681 -1.389 4.055; C -1.104 -1.111 2.607; O 0.045 -0.487 2.005; C 1.197 -1.169 2.533; H 1.264 -0.545 4.613; H 1.310 -2.307 4.394; H -1.060 -0.608 4.729; H -1.083 -2.352 4.404; H -1.946 -0.416 2.499; H -1.330 -2.041 2.056; H 1.319 -2.127 1.997; H 2.072 -0.534 2.340"}}, {"species": "Fe(CO)3(thf)⁺", "spin": "quartet", "⟨S²⟩_in_ωB97M-V": 3.79, "spins_relaxed": ["doublet", "quartet"], "electronic_energies_of_other_low_spins_over_this_one_eV": {"doublet": {"ωB97M-V": 0.24, "PBE0-D3(BJ)": 0.17, "r²SCAN-D4": -0.18, "B2GP-PLYP-D3(BJ)": -0.03}}, "starts_relaxed": {"by the learned potential": 48, "by DFT": 6}, "in_ωB97X-D3(BJ)": {"parts": [{"part": "Fe", "count": 1, "Hirshfeld_charge_e": 0.18, "Hirshfeld_spin": 2.79}, {"part": "CO", "count": 3, "distances_Å": {"Fe–C": 2.005}, "Hirshfeld_charge_e": 0.16, "Hirshfeld_spin": 0.04}, {"part": "thf", "count": 1, "distances_Å": {"Fe–O": 2.016}, "Hirshfeld_charge_e": 0.34, "Hirshfeld_spin": 0.07}], "angles_degrees": {"C–Fe–C": [109, 110], "C–Fe–O": [108, 113]}, "zero_point_energy_eV": 3.866, "atoms_Å": "Fe 0.000 0.000 0.000; C 0.670 -1.510 -1.137; O 1.044 -2.367 -1.762; C -1.888 0.405 -0.509; O -2.958 0.630 -0.780; C 1.130 1.634 -0.296; O 1.764 2.550 -0.453; C 0.885 -1.158 4.038; C -0.644 -1.123 4.131; C -1.029 -0.298 2.914; O -0.007 -0.618 1.918; C 1.121 -1.307 2.543; H 1.318 -0.214 4.405; H 1.334 -1.982 4.608; H -1.009 -0.673 5.064; H -1.062 -2.139 4.055; H -0.985 0.785 3.110; H -2.007 -0.558 2.484; H 1.092 -2.358 2.214; H 2.048 -0.835 2.185"}}, {"species": "Fe(CO)3(thf)⁻", "spin": "doublet", "⟨S²⟩_in_ωB97M-V": 1.03, "spins_relaxed": ["doublet", "quartet"], "starts_relaxed": {"by the learned potential": 28, "by DFT": 4}, "in_ωB97X-D3(BJ)": {"parts": [{"part": "Fe", "count": 1, "Hirshfeld_charge_e": -0.12, "Hirshfeld_spin": 1.37}, {"part": "CO", "count": 2, "distances_Å": {"Fe–C": 1.77}, "Hirshfeld_charge_e": -0.33, "Hirshfeld_spin": -0.12}, {"part": "CO", "count": 1, "distances_Å": {"Fe–C": 1.771}, "Hirshfeld_charge_e": -0.29, "Hirshfeld_spin": -0.13}, {"part": "thf", "count": 1, "distances_Å": {"Fe–O": 2.176}, "Hirshfeld_charge_e": 0.08, "Hirshfeld_spin": 0.02}], "angles_degrees": {"C–Fe–C": [99, 120], "C–Fe–O": [109, 113]}, "zero_point_energy_eV": 3.894, "atoms_Å": "Fe 0.000 0.000 0.000; C 0.604 1.655 -0.176; O 1.131 2.693 -0.338; C 0.673 -0.706 -1.478; O 1.126 -1.172 -2.457; C 0.721 -1.089 1.193; O 1.331 -1.801 1.903; C -2.619 -0.520 -2.349; C -2.556 -1.868 -1.592; C -2.659 -1.459 -0.117; O -2.172 -0.116 -0.070; C -2.719 0.523 -1.226; H -1.700 -0.363 -2.930; H -3.480 -0.456 -3.034; H -1.594 -2.365 -1.775; H -3.367 -2.558 -1.878; H -2.036 -2.054 0.562; H -3.713 -1.466 0.230; H -3.776 0.786 -1.016; H -2.132 1.432 -1.400"}}], "notes_on_the_results": {"doubts": ["ωB97M-V lies 0.39 eV outside the other functionals' range for e⁻ + Fe(CO)3(thf) → Fe(CO)3⁻ + THF⁺ + e⁻ (and over 0.3 eV for 2 more thresholds), so the main value is unsure. In smaller compounds of transition metals where it did so, CCSD(T) usually lay towards the others.", "In the reference determinant of B2GP-PLYP-D3(BJ), Fe(CO)3(thf) is a mixture of spins (⟨S²⟩ is 2.87, against 2.00 for a pure triplet), which makes B2GP-PLYP-D3(BJ) less sure.", "The methods disagree on the spin of Fe(CO)3(thf)⁺: the doublet is lower in r²SCAN-D4 and B2GP-PLYP-D3(BJ), by up to 0.18 eV. The relaxed Fe(CO)3(thf)⁺ is taken as the quartet in every method.", "In ωB97M-V, Fe(CO)3(thf)⁻ is a mixture of spins (⟨S²⟩ is 1.03, against 0.75 for a pure doublet), and no energy is corrected for that.", "In ωB97M-V, Fe(CO)2(thf) is a mixture of spins (⟨S²⟩ is 2.27, against 2.00 for a pure triplet), and no energy is corrected for that.", "The methods disagree on the spin of Fe(CO)2(thf)⁻: the quartet is lower in PBE0-D3(BJ) and r²SCAN-D4, by up to 0.35 eV. The relaxed Fe(CO)2(thf)⁻ is taken as the doublet in every method.", "In PBE0-D3(BJ), r²SCAN-D4 and B2GP-PLYP-D3(BJ) the second search's form of Fe(CO)2(thf)⁻ is lower than the one given, by up to 0.31 eV.", "In ωB97M-V, Fe(CO)2(thf)⁻ is a mixture of spins (⟨S²⟩ is 2.14, against 0.75 for a pure doublet), and no energy is corrected for that.", "In the reference determinant of B2GP-PLYP-D3(BJ), Fe(CO)3 is a mixture of spins (⟨S²⟩ is 2.40, against 2.00 for a pure triplet), which makes B2GP-PLYP-D3(BJ) less sure.", "The methods disagree on the spin of Fe(CO)3⁻: the quartet is lower in B2GP-PLYP-D3(BJ), by up to 0.21 eV. The relaxed Fe(CO)3⁻ is taken as the doublet in every method.", "In the reference determinant of B2GP-PLYP-D3(BJ), Fe(CO)3⁻ is a mixture of spins (⟨S²⟩ is 1.69, against 0.75 for a pure doublet), which makes B2GP-PLYP-D3(BJ) less sure.", "In ωB97M-V, Fe(CO)3(thf)⁻ at the neutral's structure is a mixture of spins (⟨S²⟩ is 1.09, against 0.75 for a pure doublet), and no energy is corrected for that.", "In the reference determinant of B2GP-PLYP-D3(BJ), Fe(CO)3(thf) at the anion's structure is a mixture of spins (⟨S²⟩ is 2.82, against 2.00 for a pure triplet), which makes B2GP-PLYP-D3(BJ) less sure."]}, "run_times": ["ωB97X-D3(BJ) relaxations of a neutral species, with its vibrations, and its single points in four functionals and with spin–orbit coupling, and its ions at that structure, its Hartree–Fock orbitals and its dipole in small fields, in PySCF (20 atoms): 2,074 s on 16 vCPUs (AMD EPYC).", "search over the ions' shapes, conformers and spins, with the learned potential OrbMol-v2, 4 runs (7 to 20 atoms): 39 to 202 s each on 4 vCPUs (AMD EPYC).", "ωB97X-D3(BJ) relaxations of a cation, with its vibrations, and its single points in four functionals and with spin–orbit coupling, in PySCF (20 atoms): 2,512 s on 16 vCPUs (AMD EPYC).", "ωB97X-D3(BJ) relaxations of an anion, with its vibrations, and its single points in four functionals and with spin–orbit coupling, in PySCF, 2 runs (18 to 20 atoms): 3,387 to 4,378 s each on 16 vCPUs (AMD EPYC, Intel Xeon).", "search over shapes, conformers and spins, with the learned potential OrbMol-v2 (18 atoms): 78 s on 4 vCPUs (AMD EPYC).", "ωB97X-D3(BJ) relaxations of a neutral species, with its vibrations, and its single points in four functionals and with spin–orbit coupling, and its ions at that structure, its Hartree–Fock orbitals and its dipole in small fields, in PySCF, 2 runs (7 to 18 atoms): 1,096 to 4,036 s each on 8 vCPUs (AMD EPYC).", "ωB97X-D3(BJ) relaxations of a cation, with its vibrations, and its single points in four functionals and with spin–orbit coupling, in PySCF, 2 runs (7 to 18 atoms): 1,305 to 2,016 s each on 8 vCPUs (AMD EPYC).", "ωB97X-D3(BJ) relaxations of an anion, with its vibrations, and its single points in four functionals and with spin–orbit coupling, in PySCF, 2 runs (7 to 18 atoms): 3,032 to 5,719 s each on 8 vCPUs (AMD EPYC).", "ωB97X-D3(BJ) relaxations of a neutral species, with its vibrations, and its single points in four functionals and with spin–orbit coupling, and its ions at that structure, its Hartree–Fock orbitals and its dipole in small fields, in PySCF, 2 runs (2 to 13 atoms): 21 to 278 s each on 4 vCPUs (AMD EPYC).", "ωB97X-D3(BJ) relaxations of a cation, with its vibrations, and its single points in four functionals and with spin–orbit coupling, in PySCF, 2 runs (2 to 13 atoms): 26 to 252 s each on 4 vCPUs (AMD EPYC).", "ωB97X-D3(BJ) relaxations of an anion, in PySCF, 2 runs (2 to 13 atoms): 14 to 40 s each on 4 vCPUs (AMD EPYC, Intel Xeon)."]}